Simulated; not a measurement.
{"material": "amorphous Al₈₀Y₂₀ oxide", "nominal_atomic_percent": {"Al": 32.0, "O": 60.0, "Y": 8.0}, "how_its_cells_were_made": "The learned potential PET-MAD-S 1.6 cooled 6 melts of about 100 atoms (starting temperature 3400 to 3900 K) at 75 to 85 K/ps, with its pressure corrected to DFT's, to 45% of their starting temperature, and then to 300 K in a few ps. VASP, in r²SCAN+rVV10 without spin, then relaxed each glass's atoms and volume at 0 K. Springs kept the hot anions from pairing. So fast a quench leaves more disorder than a real glass has, and the composition may really crystallise or unmix.", "cell": "Number 1 of 6. One cell's values scatter about the glass's.", "atoms_in_the_cell": {"Al": 32, "O": 60, "Y": 8}, "structure": {"method": "A learned potential's quench, last relaxed in r²SCAN+rVV10 by our DFT code.", "cubic_cell_side_angstrom": 10.696, "positions_angstrom": {"Al": [[6.88, 1.2, 0.92], [6.68, 6.31, 2.85], [7.39, 0.36, 7.4], [9.02, 3.23, 7.59], [10.07, 6.5, 6.56], [5.53, 8.81, 1.5], [10.54, 10.42, 4.06], [1.26, 1.94, 7.36], [4.07, 0.2, 0.06], [5.55, 2.18, 9.34], [8.36, 8.88, 2.36], [8.07, 4.87, 5.17], [6.49, 4.39, 0.37], [8.94, 8.53, 8.35], [6.14, 3.35, 3.22], [1.16, 4.45, 1.71], [0.01, 9.89, 0.82], [3.75, 9.51, 7.84], [2.35, 9.92, 2.14], [1.05, 7.11, 0.49], [6.51, 9.3, 9.46], [4.13, 7.86, 3.8], [1.91, 6.68, 8.26], [4.64, 5.08, 7.62], [8.56, 7.14, 0.3], [6.08, 6.54, 9.75], [5.36, 10.37, 5.51], [2.47, 0.41, 5.2], [3.64, 4.7, 4.69], [10.39, 5.08, 9.52], [1.71, 0.61, 9.58], [0.94, 9.18, 7.0]], "O": [[9.26, 8.88, 0.85], [7.46, 3.36, 4.38], [9.83, 1.28, 4.4], [5.79, 1.24, 4.9], [7.99, 7.17, 2.05], [2.08, 6.42, 9.99], [0.23, 5.84, 7.99], [5.45, 9.04, 8.01], [10.61, 2.99, 6.93], [5.06, 5.18, 10.41], [9.05, 9.5, 3.82], [0.7, 4.18, 10.67], [5.17, 8.76, 4.85], [1.91, 4.57, 4.34], [0.58, 7.59, 5.94], [3.59, 6.45, 4.59], [3.75, 10.47, 6.3], [10.13, 6.54, 10.52], [2.86, 0.49, 3.51], [2.78, 3.89, 1.44], [5.01, 3.52, 8.36], [0.06, 0.53, 10.37], [1.21, 0.19, 7.79], [5.91, 1.15, 7.97], [6.85, 9.75, 2.23], [5.98, 1.87, 2.28], [7.77, 7.85, 9.52], [1.03, 10.04, 5.34], [7.04, 6.18, 4.57], [3.31, 10.4, 9.27], [5.3, 7.37, 2.54], [4.34, 2.01, 10.61], [5.65, 8.1, 10.59], [8.18, 1.82, 6.99], [1.94, 2.3, 8.95], [9.31, 3.69, 9.27], [4.49, 3.6, 3.64], [6.86, 2.71, 10.52], [2.0, 2.01, 5.75], [7.52, 5.7, 10.55], [8.0, 10.03, 8.63], [8.6, 7.44, 6.95], [0.03, 3.31, 2.4], [8.48, 1.2, 1.59], [0.54, 10.33, 2.46], [6.56, 4.68, 2.14], [9.79, 5.32, 5.18], [2.49, 8.28, 7.61], [2.6, 8.47, 3.24], [10.61, 8.66, 8.33], [6.01, 0.06, 10.49], [2.4, 0.64, 0.75], [1.01, 6.18, 2.01], [1.39, 8.8, 0.7], [4.83, 4.56, 5.98], [2.97, 5.34, 7.89], [4.14, 9.84, 1.5], [7.06, 10.01, 6.03], [7.86, 4.37, 6.83], [5.75, 6.37, 8.01]], "Y": [[6.12, 2.82, 6.4], [3.61, 2.1, 2.2], [1.42, 6.75, 4.1], [6.51, 7.67, 6.34], [0.25, 3.18, 4.69], [2.99, 4.1, 9.95], [7.79, 0.81, 3.85], [9.95, 2.41, 0.47]]}}, "density": {"method": "The volume that VASP's r²SCAN+rVV10 gave after the learned potential's quench.", "known_error": "It was 4% from the measured density (root mean square) in 45 oxide glasses and dense films.", "g_per_cm3": 3.44}, "thermal_conductivity": {"method": "Calculated by the harmonic theory of Allen and Feldman, in r²SCAN+rVV10 without spin, by our plane-wave PAW DFT code. That relaxed the cell's atoms again at its volume, to 0.003 eV/Å, and found its force constants by perturbation theory, at 500 eV and Γ. They were interpolated to 4×4×4 wavevectors, with the long-ranged forces of the Born charges. A mode's diffusivity sums its couplings to the others by the heat flux, and we gave that sum's delta function a Gaussian's standard deviation of 1.4 meV, which is four spacings of the lower half of the modes. The modes have Bose–Einstein statistics, and the structure is frozen at every temperature. Anharmonicity, the long free paths of sound waves, any electrons' heat and a film's interfaces are left out.", "known_error": "It usually reads low, and it failed its check on films. For about 55 bulk oxide glasses at room temperature, it gave a median 0.8 of the measured value, and 0.65 to 1.1 for eight in ten. About a quarter of those were measured as diffusivities, which we multiplied by our own heat capacities. For 19 oxide and nitride films the median was 0.8 too, but that range was 0.5 to 1.6, and it predicted the changes between one laboratory's films no better than assuming none. In–Zn and In–Ga–Zn oxides read 0.45 to 0.75, and no oxide of Hf or Zr could be checked. Other temperatures are nearly unchecked, and the cold values can be much lower still, as Si₃N₄'s was at 100 K.", "at_300_k_w_per_m_k": 1.11, "along_x_y_and_z_at_300_k_w_per_m_k": [1.05, 1.17, 1.12], "by_temperature_w_per_m_k": {"100 K": 0.471, "150 K": 0.707, "200 K": 0.885, "250 K": 1.02, "300 K": 1.11, "400 K": 1.24, "500 K": 1.31, "600 K": 1.35}}, "dielectric_response": {"method": "Perturbation theory in r²SCAN+rVV10 by our DFT code, on a shifted 2×2×2 mesh, with the ions' part from the harmonic modes at Γ. One soft mode can dominate that part in a cell.", "known_error": "These weren't themselves checked against measurements. In 356 oxide cells both constants were a median 2% above those of a method in VASP, whose static constant erred by about 25% against measured oxides. That one was 1.6 to 1.8 times too high for five of nine films with much La or Zr, and only 0.4 to 0.6 of the four highest measured constants, those of Nb₂O₅, SrTa₂O₆, LaLuO₃ and a bismuth borate.", "electronic_dielectric_constant": 2.92, "static_dielectric_constant": 9.66, "mean_born_charges_e": {"Al": 2.67, "O": -1.9, "Y": 3.56}}, "run_times": ["r²SCAN+rVV10 relaxation, perturbation theory with a field and Allen–Feldman sums in our DFT code (100 atoms): 517 s on 16 vCPUs (AMD EPYC)."]}